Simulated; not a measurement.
{"formula": "AlHf4N2S", "space_group": "P-6m2", "property": "electric field gradients and quadrupole couplings", "method": {"name": "r²SCAN", "program": "dft", "known_error": "In our tests on 74 crystals, 83 quadrupole couplings of various elements lay typically 10% from the measured ones, and within 25% four times in five, though small ones can be far off."}, "notes": ["The gradients are for atoms at rest. Vzz is the tensor's principal value of largest size. A coupling is the size of eQVzz/h, for the isotope's tabulated quadrupole moment Q (Stone, IAEA, INDC(NDS)-0833, 2021). A site's number counts its element's sites in the structure's order.", "Spin–orbit coupling is left out, which can move the gradients at and beside Hf. In our tests it moved some heavy elements' by next to nothing, and Bi's in Bi₂Se₃ by over half."], "caution": "Some of these results are doubtful; see the notes after them.", "values": {"sites": {"Al": {"Vzz_1e21_V_per_m2": -4.56, "asymmetry": 0.0, "Vzz_axis": "along c", "isotope": "27Al", "quadrupole_coupling_size_MHz": 16.2, "highest_NQR_line_MHz": 4.85}, "Hf1": {"Vzz_1e21_V_per_m2": 1.51, "asymmetry": 0.0, "isotope": "177Hf", "quadrupole_coupling_size_MHz": 123, "highest_NQR_line_MHz": 26.3}, "Hf2": {"Vzz_1e21_V_per_m2": 7.47, "asymmetry": 0.0, "isotope": "177Hf", "quadrupole_coupling_size_MHz": 608, "highest_NQR_line_MHz": 130}, "N": {"Vzz_1e21_V_per_m2": -0.04, "asymmetry": 0.0, "isotope": "14N", "quadrupole_coupling_size_MHz": 0.022, "highest_NQR_line_MHz": 0.016}, "S": {"Vzz_1e21_V_per_m2": 5.67, "asymmetry": 0.0, "isotope": "33S", "quadrupole_coupling_size_MHz": 9.52, "highest_NQR_line_MHz": 4.76}}}, "structure": {"cell": {"a": 3.249, "c": 13.114}, "sites": [["Al", "1a", 0, 0, 0], ["Hf", "2g", 0, 0, 0.3615], ["Hf", "2h", "1/3", "2/3", 0.1725], ["N", "2i", "2/3", "1/3", 0.2658], ["S", "1d", "1/3", "2/3", 0.5]], "relaxed_in": "r²SCAN", "starting_structure": "a calculated one from the Open Quantum Materials Database"}, "ground_state": {"method": "r²SCAN", "program": "dft", "energy_above_hull_meV_per_atom": 104, "magnetic_order": "none"}, "notes_on_the_results": {"notes": ["By Löwdin's projections, Al's p orbital along the axis of Vzz holds 1.02 electrons, and the two across it 0.66 each on average. These counts move charge from anions to cations, so they compare only between sites with like neighbours, and to about 0.03 electron. In our tests such counts followed large changes of a gradient, but not always those of about 10%.", "At Hf1, Hf2, N and S, a coarser mesh of k-points may change the gradient by up to a quarter, or by 0.04 × 10²¹ V/m² where it is small."]}, "run_times": {"this_property": ["r²SCAN single point with electric field gradients (8 atoms, 4,375 k-points): 31 s on 16 vCPUs (AMD EPYC).", "r²SCAN single point with electric field gradients (8 atoms, 2,000 k-points): 42 s on 4 vCPUs (AMD EPYC).", "r²SCAN single point (8 atoms, 900 k-points): 40 s on 4 vCPUs (AMD EPYC).", "Together these used 14 vCPU-minutes."]}}